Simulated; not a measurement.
{"formula": "Hf2ON2", "space_group": "P1", "property": "point defect", "of": {"defect": "interstitial O"}, "method": {"name": "DD-RSH-CAM supercell at one k-point, with the atoms held where r²SCAN left them after a search in PBEsol, and corrected for its size", "program": "VASP 6.6.1, with our DFT code for the band gap and the permittivities, and pydefect 0.10.1 for the correction"}, "notes": ["Charges from 0 to −2 were calculated, in a supercell of 80 atoms whose images lie 10.0 Å apart. There, at one mean-value k-point, away from Γ, VASP relaxed nine defect structures with PBEsol, and then, with r²SCAN, the best at each charge that the defect held. A relaxation stops, often at its first step in the second functional, once it is predicted to gain under 4 meV more in the first or 8 meV in the second, and that gain is counted. One that runs out of steps may have up to 50 meV left. The size correction (after Kumagai and Oba) uses a static permittivity of 24 to 26 by axis.", "VASP then ran DD-RSH-CAM on three of the defect's structures and on the perfect cell, with the atoms held. Those are the states that were stable in r²SCAN or might become so, and the hybrid hasn't tested any other charge. The valence-band top is the perfect cell's highest level, moved by r²SCAN's step from its k-point to the true top, and the gap of 3.5 eV is DD-RSH-CAM's by our DFT code. These values leave out spin–orbit coupling, which hardly changes the ground state's gap. DD-RSH-CAM's share of exact exchange falls from 100% at short range to 15% at long range, which is the inverse of the crystal's electronic permittivity, and is half way between at 0.3 Å. Where a band edge is made of d levels whose shell isn't full, DD-RSH-CAM's gap can be far too wide: by 1 to 3 eV in the monoxides from MnO to NiO (Liu et al., 2020, J. Phys.: Condens. Matter 32, 015502). In our tests it is 0.7 eV too wide in TiO₂, whose shell is empty, and in LiCoO₂, whose cobalt has no moment, it is 6.5 eV where HSE06 gives 4.2.", "Only its likeliest places were calculated, so a lower one may have been missed. Only the nearest neighbours are listed, so longer bonds may be left out.", "The remaining notes are on the crystal's structure and ground state.", "The gap in r²SCAN is typically 20 to 30% too narrow, by our tests."], "caution": "Some of these results are doubtful; see the notes after them.", "structure": {"cell": {"a": 8.684, "b": 8.703, "c": 8.708, "alpha": 109.33, "beta": 109.51, "gamma": 109.39}, "sites": [["Hf", "1a", 0, 0, 0], ["Hf", "1a", 0.0101, 0.5, 0.5016], ["Hf", "1a", 0.036, 0.2511, 0.7815], ["Hf", "1a", 0.2265, 0.4716, 0.2614], ["Hf", "1a", 0.2621, 0.2144, 0.4668], ["Hf", "1a", 0.2725, 0.7152, 0.9689], ["Hf", "1a", 0.3003, 0.0375, 0.7523], ["Hf", "1a", 0.4831, 0.7432, 0.7117], ["Hf", "1a", 0.5101, 0.001, 0.4894], ["Hf", "1a", 0.5303, 0.5073, 0.0077], ["Hf", "1a", 0.5488, 0.2533, 0.2856], ["Hf", "1a", 0.7275, 0.9585, 0.2493], ["Hf", "1a", 0.7551, 0.7825, 0.5299], ["Hf", "1a", 0.7696, 0.2968, 0.0369], ["Hf", "1a", 0.7929, 0.5306, 0.7409], ["Hf", "1a", 0.9803, 0.7546, 0.2206], ["O", "1a", 0.0552, 0.9895, 0.766], ["O", "1a", 0.0639, 0.7807, 0.0134], ["O", "1a", 0.2375, 0.7772, 0.7392], ["O", "1a", 0.2675, 0.2704, 0.7287], ["O", "1a", 0.2849, 0.238, 0.2262], ["O", "1a", 0.2885, 0.5127, 0.0482], ["O", "1a", 0.5558, 0.0291, 0.7769], ["O", "1a", 0.7884, 0.2304, 0.2672], ["N", "1a", 0.0089, 0.4627, 0.7349], ["N", "1a", 0.024, 0.5448, 0.2754], ["N", "1a", 0.2409, 0.9575, 0.475], ["N", "1a", 0.2532, 0.4657, 0.5156], ["N", "1a", 0.4645, 0.9669, 0.2257], ["N", "1a", 0.4765, 0.727, 0.45], ["N", "1a", 0.5003, 0.2602, 0.0321], ["N", "1a", 0.5177, 0.7343, 0.9622], ["N", "1a", 0.5436, 0.2743, 0.5446], ["N", "1a", 0.7433, 0.4907, 0.9544], ["N", "1a", 0.7447, 0.7663, 0.7746], ["N", "1a", 0.7518, 0.7271, 0.2706], ["N", "1a", 0.7752, 0.5336, 0.4843], ["N", "1a", 0.7886, 0.047, 0.5361], ["N", "1a", 0.9653, 0.2254, 0.984], ["N", "1a", 0.9786, 0.0157, 0.2351]], "relaxed_in": "r²SCAN", "starting_structure": "a calculated one from the Materials Project"}, "values": {"host_band_gap_eV": 3.54, "stable_charges": [0, -2], "further_charges_may_be_stable": true, "transition_levels": [{"charges": "0/-2", "above_valence_band_eV": 1.05, "below_conduction_band_eV": 2.49}]}, "ground_state": {"method": "r²SCAN", "program": "our DFT code", "energy_above_hull_meV_per_atom": 6, "magnetic_order": "none"}, "notes_on_the_results": {"notes": ["As the Fermi level rises through the gap, the defect's charge goes from 0 to −2. (0/−2) lies 1.05 eV above the valence-band top and 2.49 eV below the conduction-band bottom. It takes more than one electron at once (negative U), and there the charge −1 lies 0.15 eV higher. No positive state was found to be stable in the gap.", "Counting from the valence-band top, the study from r²SCAN's energies, in HSE06's gap of 3.2 eV, has (0/−2) at 0.65 eV. That puts (0/−2) 2.51 eV below HSE06's conduction-band bottom.", "At a charge of −2, it has 4 Hf at 2.12 to 2.24 Å, 4 O at 2.43 to 2.51 Å and 2 N at 2.49 Å. At a charge of 0, it has 1 N at 1.47 Å.", "At a charge of −1, DD-RSH-CAM leaves a force of 0.8 eV/Å, net of any in the perfect cell, on an atom of a localised state that misses being stable by 0.15 eV, so that state might gain up to some tenths of an eV by relaxing.", "No run was made at a positive charge, since the search stops where PBEsol shows no level of the defect's own for more holes, so such a state isn't ruled out.", "The remaining notes are on the crystal's structure and ground state.", "The crystal lies 6 meV per atom above another structure of this formula, one from the Materials Project in space group P1 too but with its atoms arranged differently."], "on_the_method": {"known_error": "This sort of defect wasn't checked systematically, but donors' levels deeper than 0.1 eV were 0.4 eV from measured ones on average, and anion vacancies' 0.2 eV."}}, "run_times": {"this_property": ["Our DFT code, r²SCAN DFPT permittivity and Born charges with their ground state (40 atoms, 3×3×3 k-mesh, further k-points of its own for the field's response): 2.6 min on 16 vCPUs (Intel Xeon).", "Our DFT code, RPA@r²SCAN dielectric matrix at one q-point with its ground state (40 atoms, 1 k-point, 2,118 empty bands, 100 eV screening cutoff): 86 s on 16 vCPUs (Intel Xeon).", "Our DFT code, DD-RSH-CAM single point (40 atoms, 3×3×3 k-mesh): 14 min on 32 vCPUs (Intel Xeon).", "Our DFT code, DD-RSH-CAM's screened stand-in single point with band energies (40 atoms, 3×3×3 k-mesh, bands at 3 k-points): 17 min on 32 vCPUs (Intel Xeon).", "Our DFT code, r²SCAN single point (40 atoms, 3×3×3 k-mesh): 17 s on 16 vCPUs (AMD EPYC).", "Our DFT code, HSE06 single point with band energies (40 atoms, 3×3×3 k-mesh, bands at 3 k-points): 11 min on 32 vCPUs (Intel Xeon).", "Our DFT code, r²SCAN single point with band energies (40 atoms, 48 k-points, bands at 4 k-points): 1.7 min on 16 vCPUs (Intel Xeon).", "Our DFT code, r²SCAN DFPT Γ-point phonons, permittivity and Born charges with their ground state (40 atoms, 3×3×3 k-mesh, further k-points of its own for the field's response): 9.5 min on 16 vCPUs (AMD EPYC).", "pydefect, finite-size charge corrections, 16 runs: 2 to 4 s each on 4 vCPUs, summing to 48 s.", "Its runs, timed or not, include those on the perfect crystal, and the semilocal search for the defect's structures."]}}